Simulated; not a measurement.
{"formula": "PtSe2", "space_group": "P-3m1", "property": "relaxed structure and ground state", "method": {"name": "r²SCAN+D4", "program": "dft", "in_general": "The crystal is relaxed with density functional theory in a plane-wave PAW code, using r²SCAN+D4, with spin. That is r²SCAN, a meta-GGA functional, with the D4 correction for dispersion forces. DFT starts from a learned potential's guess (PET-MAD or PET-OMat) where that lies near the starting structure, and from the starting structure too where the guess goes far. A few collinear magnetic orders are tried wherever a moment survives, and the relaxation keeps the starting symmetry unless such an order lowers it. All this is at 0 K, for perfectly ordered crystals, without zero-point energy, spin–orbit coupling or a Hubbard U. D4 adds an attraction between pairs of atoms, whose strength goes by their elements, their numbers of neighbours and their estimated charges, and a term for triples. For many elements the pairs' strength can change abruptly with the number of neighbours, which put steps of up to 40 meV per atom in the energies of their measured crystals as we scaled the cells. Such steps turned up with Be, Na, Mg, K, Ca, Cr, Mn, Fe, Co, Ni, Rb, Sr, Tc, Ru, Pd, In, Sn, Cs, Ba, Eu, Re, Os, Tl and Pb, though seldom with some of them. Smaller ones, of up to about 7 meV per atom, also turned up with some of the other elements, most often Mo and W."}, "structure": {"cell": {"a": 3.725, "c": 5.384}, "sites": [["Pt", "1a", 0, 0, 0], ["Se", "2d", "1/3", "2/3", 0.2417]], "relaxed_in": "r²SCAN+D4", "starting_structure": "a measured one from the Crystallography Open Database", "before_relaxation": {"space_group": "P-3m1", "cell": {"a": 3.731, "c": 5.072}, "sites": [["Pt", "1a", 0, 0, 0], ["Se", "2d", "1/3", "2/3", 0.25]]}}, "values": {"volume_Å3_per_atom": 21.56, "density_g_per_cm3": 9.06, "formation_energy_eV_per_atom": -0.451, "band_gap_eV": 0.0, "magnetic_order": "none"}, "measured": ["Measured at an unlisted temperature: a = 3.731 Å and c = 5.072 Å (Zeitschrift für Physikalische Chemie, Abteilung B: Chemie der Elementarprozesse, Aufbau der Materie 2, 349, 1929; COD 1539198). Cells that old were often given in kX units, and so may be 0.2% too short. The relaxed volume is 5.8% larger. In the measured cell, the relaxed fractional coordinates put every atom within 0.05 Å of its measured place."], "notes_on_the_results": {"notes": ["Relaxed PtSe₂: space group P-3m1, 3 atoms in the primitive cell, 21.56 Å³ per atom, 9.06 g/cm³", "Neighbours: Pt has 6 Se at 2.51 Å [PtSe₆ octahedron, angles 84 to 96°]. Se has 3 Pt at 2.51 Å. The shortest Pt–Pt distance is 3.72 Å.", "The strongest bonds, judged by their lengths, form layers, and the shortest contact between those is Se–Se at 3.52 Å.", "Formation energy: −0.451 eV per atom, from fcc Pt (space group Fm-3m) and trigonal Se (space group P3_121).", "Magnetism: no moments survive from a start with parallel spins.", "Band gap (r²SCAN+D4): none, as the valence and conduction bands overlap, by at least 0.03 eV. The density of states at the Fermi level, averaged over about 0.1 eV, is 0.03 per eV per atom."]}, "run_times": {"this_calculation": ["r²SCAN+D4 single point, 4 runs (3 atoms): from 1 s (240 k-points, light settings) to 7 s (144 k-points, spin-polarised) on 4 vCPUs (AMD EPYC), summing to 13 s.", "r²SCAN+D4 relaxation, 2 runs (3 atoms): 12 s (288 k-points, 8 steps) and 20 s (700 k-points, 7 steps) on 4 vCPUs (AMD EPYC).", "r²SCAN+D4 relaxation (3 atoms, 4,212 k-points, 5 steps): 30 s on 16 vCPUs (Intel Xeon).", "r²SCAN+D4 single point with band energies, 3 runs (3 atoms, 864 k-points): from 3 s (bands at 19 k-points) to 7 s (bands at 352 k-points) on 4 vCPUs (AMD EPYC), summing to 13 s.", "r²SCAN+D4 single point with band energies (3 atoms, 864 k-points, bands at 1,327 k-points): 5 s on 16 vCPUs (AMD EPYC).", "Together these used 13 vCPU-minutes."]}}